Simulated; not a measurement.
{"series": "Cu adatoms on Cu(100), with a solute in a quarter of its top layer", "what_changes": "the solute", "about": "These values are gathered from the members' own records, and the series may have further members that aren't given here. A pair of members is compared in the methods that have both. The methods disagree on it if two put it in opposite orders, each by more than any stated margin, and it's otherwise too close to tell if one is within that margin. Signs are counted likewise. A percentage is null where the mean size is within the margin. Agreement between methods doesn't show that they're right.", "quantities": [{"quantity": "barrier for hopping, in the easiest direction, in eV", "methods_and_checks": [{"for": ["none"], "about": "Plane-wave PAW in the DFT code. Sites and paths were searched on a learned potential that was corrected to each member's first method, and were converged in every semilocal one, while any hybrid's values are single points. A barrier for hopping is the highest saddle on the lowest route that was found from the adatom's lowest site to a copy of it, less that site's energy. On flat faces, mostly of metals, r²SCAN+rVV10's barriers have a median error of 26% against 87 measurements, which misses our mark of 20%."}, {"for": ["Mg", "Al", "Si", "Ti", "Cr", "Mn", "Co", "Ni", "Zn", "Ga", "Ge", "Mo", "Ru", "Pd", "Ag", "In", "Sb", "Ta", "W", "Pt", "Au"], "about": "Plane-wave PAW in the DFT code. Sites and paths were searched on a learned potential that was corrected to each member's first method, and were converged in every semilocal one, while any hybrid's values are single points. A barrier for hopping is the highest saddle on the lowest route that was found from the adatom's lowest site to a copy of it, less that site's energy. On flat faces, mostly of metals, r²SCAN+rVV10's barriers have a median error of 26% against 87 measurements, which misses our mark of 20%. No strained, capped, alloyed or partly covered metal was among them."}], "members": [{"member": "none", "r²SCAN+rVV10": 0.624, "PBEsol": 0.63, "RPBE": 0.514}, {"member": "Mg", "note": "Its own record lists a doubt, and the adatom is only metastable on the surface.", "r²SCAN+rVV10": 0.601, "PBEsol": 0.598, "RPBE": 0.453}, {"member": "Al", "r²SCAN+rVV10": 0.594, "PBEsol": 0.595, "RPBE": 0.544}, {"member": "Si", "r²SCAN+rVV10": 0.844, "PBEsol": 0.843, "RPBE": 0.746}, {"member": "Ti", "PBEsol": 0.661, "r²SCAN+rVV10": 0.644, "RPBE": 0.466}, {"member": "Cr", "PBEsol": 0.624, "r²SCAN+rVV10": 0.62, "RPBE": 0.485}, {"member": "Mn", "PBEsol": 0.62, "r²SCAN+rVV10": 0.629, "RPBE": 0.475}, {"member": "Co", "PBEsol": 0.719, "r²SCAN+rVV10": 0.609, "RPBE": 0.578}, {"member": "Ni", "r²SCAN+rVV10": 0.733, "PBEsol": 0.739, "RPBE": 0.621}, {"member": "Zn", "r²SCAN+rVV10": 0.605, "PBEsol": 0.615, "RPBE": 0.483}, {"member": "Ga", "r²SCAN+rVV10": 0.602, "PBEsol": 0.595, "RPBE": 0.494}, {"member": "Ge", "r²SCAN+rVV10": 0.636, "PBEsol": 0.626, "RPBE": 0.521}, {"member": "Mo", "PBEsol": 0.559, "r²SCAN+rVV10": 0.566, "RPBE": 0.421}, {"member": "Ru", "note": "Its own record lists a doubt.", "PBEsol": 0.625, "r²SCAN+rVV10": 0.583, "RPBE": 0.553}, {"member": "Pd", "r²SCAN+rVV10": 0.63, "PBEsol": 0.635, "RPBE": 0.51}, {"member": "Ag", "r²SCAN+rVV10": 0.646, "PBEsol": 0.663, "RPBE": 0.53}, {"member": "In", "note": "Its own record lists a doubt, and the adatom is only metastable on the surface.", "r²SCAN+rVV10": 0.529, "PBEsol": 0.544, "RPBE": 0.424}, {"member": "Sb", "note": "Its own record lists a doubt, and the adatom is only metastable on the surface. A rearranged structure has an adsorption energy of -3.77 eV in r²SCAN+rVV10.", "r²SCAN+rVV10": 0.414, "PBEsol": 0.453, "RPBE": 0.34}, {"member": "Ta", "note": "Its own record lists a doubt. In r²SCAN+rVV10, PBEsol and RPBE its slab has a lower, reconstructed top layer, from which any adsorption energy counts.", "RPBE": 0.429}, {"member": "W", "note": "Its own record lists a doubt.", "PBEsol": 0.528, "r²SCAN+rVV10": 0.527, "RPBE": 0.483}, {"member": "Pt", "r²SCAN+rVV10": 0.606, "PBEsol": 0.624, "RPBE": 0.563}, {"member": "Au", "r²SCAN+rVV10": 0.633, "PBEsol": 0.643, "RPBE": 0.522}], "agreement": {"margin": 0.02, "all methods": {"on_each_member's_sign": {"agree": 21, "disagree": 0}, "on_each_pair's_order": {"agree": 107, "disagree": 33, "too_close_to_tell": 70}}, "r²SCAN+rVV10 against RPBE": {"on_each_member's_sign": {"agree": 21, "disagree": 0}, "on_each_pair's_order": {"agree": 110, "disagree": 30, "too_close_to_tell": 70}, "mean_difference": 0.102, "mean_absolute_difference_as_percent_of_the_mean_size": 20.0, "mean_absolute_difference_in_changes_between_members_as_percent_of_their_mean_size": 55.0}, "PBEsol against RPBE": {"on_each_member's_sign": {"agree": 21, "disagree": 0}, "on_each_pair's_order": {"agree": 127, "disagree": 17, "too_close_to_tell": 66}, "mean_difference": 0.115, "mean_absolute_difference_as_percent_of_the_mean_size": 22.5, "mean_absolute_difference_in_changes_between_members_as_percent_of_their_mean_size": 45.2}}}, {"quantity": "barrier for exchange with a surface atom, in eV", "methods_and_checks": [{"for": ["none"], "about": "Plane-wave PAW in the DFT code. Sites and paths were searched on a learned potential that was corrected to each member's first method, and were converged in every semilocal one, while any hybrid's values are single points. In an exchange the adatom takes a surface atom's place, and that atom becomes the adatom. On flat faces, mostly of metals, r²SCAN+rVV10's barriers have a median error of 26% against 87 measurements, which misses our mark of 20%."}, {"for": ["Al", "Si", "Cr", "Mn", "Co", "Ni", "Zn", "Ga", "Ge", "Zr", "Mo", "Ru", "Sb", "Ta", "Ir"], "about": "Plane-wave PAW in the DFT code. Sites and paths were searched on a learned potential that was corrected to each member's first method, and were converged in every semilocal one, while any hybrid's values are single points. In an exchange the adatom takes a surface atom's place, and that atom becomes the adatom. On flat faces, mostly of metals, r²SCAN+rVV10's barriers have a median error of 26% against 87 measurements, which misses our mark of 20%. No strained, capped, alloyed or partly covered metal was among them."}], "members": [{"member": "none", "r²SCAN+rVV10": 0.918, "PBEsol": 0.918, "RPBE": 0.77}, {"member": "Al", "r²SCAN+rVV10": 0.941, "PBEsol": 0.954, "RPBE": 0.818}, {"member": "Si", "r²SCAN+rVV10": 0.306, "PBEsol": 0.315, "RPBE": 0.137}, {"member": "Cr", "PBEsol": 0.861, "r²SCAN+rVV10": 0.872, "RPBE": 0.721}, {"member": "Mn", "PBEsol": 0.941, "r²SCAN+rVV10": 0.955, "RPBE": 0.802}, {"member": "Co", "PBEsol": 0.814, "r²SCAN+rVV10": 0.934, "RPBE": 0.711}, {"member": "Ni", "r²SCAN+rVV10": 0.872, "PBEsol": 0.872, "RPBE": 0.746}, {"member": "Zn", "r²SCAN+rVV10": 0.734, "PBEsol": 0.734, "RPBE": 0.59}, {"member": "Ga", "r²SCAN+rVV10": 0.568, "PBEsol": 0.56, "RPBE": 0.444}, {"member": "Ge", "r²SCAN+rVV10": 0.341, "PBEsol": 0.36, "RPBE": 0.264}, {"member": "Zr", "note": "Its own record lists a doubt, and the adatom is only metastable on the surface. In r²SCAN+rVV10, PBEsol and RPBE its slab has a lower, reconstructed top layer, from which any adsorption energy counts.", "r²SCAN+rVV10": 0.341, "PBEsol": 0.285}, {"member": "Mo", "PBEsol": 0.833, "r²SCAN+rVV10": 0.871, "RPBE": 0.695}, {"member": "Ru", "note": "Its own record lists a doubt.", "PBEsol": 0.812, "r²SCAN+rVV10": 0.808, "RPBE": 0.659}, {"member": "Sb", "note": "Its own record lists a doubt, and the adatom is only metastable on the surface. A rearranged structure has an adsorption energy of -3.77 eV in r²SCAN+rVV10.", "r²SCAN+rVV10": 0.187, "PBEsol": 0.276, "RPBE": 0.166}, {"member": "Ta", "note": "Its own record lists a doubt. In r²SCAN+rVV10, PBEsol and RPBE its slab has a lower, reconstructed top layer, from which any adsorption energy counts.", "r²SCAN+rVV10": 0.251, "PBEsol": 0.237}, {"member": "Ir", "note": "Its own record lists a doubt. In r²SCAN+rVV10, PBEsol and RPBE its slab has a lower, reconstructed top layer, from which any adsorption energy counts.", "r²SCAN+rVV10": 0.781, "PBEsol": 0.758}], "agreement": {"margin": 0.02, "all methods": {"on_each_member's_sign": {"agree": 16, "disagree": 0}, "on_each_pair's_order": {"agree": 105, "disagree": 5, "too_close_to_tell": 10}}, "PBEsol against r²SCAN+rVV10": {"on_each_member's_sign": {"agree": 16, "disagree": 0}, "on_each_pair's_order": {"agree": 106, "disagree": 4, "too_close_to_tell": 10}, "mean_difference": -0.00938, "mean_absolute_difference_as_percent_of_the_mean_size": 3.9, "mean_absolute_difference_in_changes_between_members_as_percent_of_their_mean_size": 13.6}, "RPBE against r²SCAN+rVV10": {"on_each_member's_sign": {"agree": 13, "disagree": 0}, "on_each_pair's_order": {"agree": 68, "disagree": 2, "too_close_to_tell": 8}, "mean_difference": -0.137, "mean_absolute_difference_as_percent_of_the_mean_size": 19.2, "mean_absolute_difference_in_changes_between_members_as_percent_of_their_mean_size": 17.6}}}, {"quantity": "adsorption energy, in eV", "methods_and_checks": ["Plane-wave PAW in the DFT code. Sites and paths were searched on a learned potential that was corrected to each member's first method, and were converged in every semilocal one, while any hybrid's values are single points. An adsorption energy is from the clean slab and the free atom, and is negative where the atom binds. Against 26 measured adsorption energies of metal atoms, nearly all on metals, r²SCAN+rVV10's median error is 26% (0.53 eV; always guessing the measured median gives 15%), and it binds too strongly in 21. That misses our mark of 10%."], "members": [{"member": "none", "r²SCAN+rVV10": -3.412, "PBEsol": -3.362, "RPBE": -2.49}, {"member": "Mg", "note": "Its own record lists a doubt, and the adatom is only metastable on the surface.", "r²SCAN+rVV10": -3.338, "PBEsol": -3.3, "RPBE": -2.506}, {"member": "Al", "r²SCAN+rVV10": -3.445, "PBEsol": -3.417, "RPBE": -2.616}, {"member": "Si", "r²SCAN+rVV10": -3.381, "PBEsol": -3.375, "RPBE": -2.549}, {"member": "Ti", "PBEsol": -3.606, "r²SCAN+rVV10": -3.607, "RPBE": -2.743}, {"member": "Cr", "PBEsol": -3.435, "r²SCAN+rVV10": -3.427, "RPBE": -2.562}, {"member": "Mn", "PBEsol": -3.415, "r²SCAN+rVV10": -3.4, "RPBE": -2.564}, {"member": "Co", "PBEsol": -3.49, "r²SCAN+rVV10": -3.447, "RPBE": -2.583}, {"member": "Ni", "r²SCAN+rVV10": -3.557, "PBEsol": -3.502, "RPBE": -2.628}, {"member": "Zn", "r²SCAN+rVV10": -3.342, "PBEsol": -3.298, "RPBE": -2.442}, {"member": "Ga", "r²SCAN+rVV10": -3.343, "PBEsol": -3.308, "RPBE": -2.474}, {"member": "Ge", "r²SCAN+rVV10": -3.185, "PBEsol": -3.166, "RPBE": -2.324}, {"member": "Zr", "note": "Its own record lists a doubt, and the adatom is only metastable on the surface. In r²SCAN+rVV10, PBEsol and RPBE its slab has a lower, reconstructed top layer, from which any adsorption energy counts.", "r²SCAN+rVV10": -3.742, "PBEsol": -3.683, "RPBE": -2.844}, {"member": "Mo", "PBEsol": -3.631, "r²SCAN+rVV10": -3.561, "RPBE": -2.718}, {"member": "Ru", "note": "Its own record lists a doubt.", "PBEsol": -3.644, "r²SCAN+rVV10": -3.611, "RPBE": -2.742}, {"member": "Pd", "r²SCAN+rVV10": -3.413, "PBEsol": -3.373, "RPBE": -2.498}, {"member": "Ag", "r²SCAN+rVV10": -3.273, "PBEsol": -3.23, "RPBE": -2.356}, {"member": "In", "note": "Its own record lists a doubt, and the adatom is only metastable on the surface.", "r²SCAN+rVV10": -3.22, "PBEsol": -3.176, "RPBE": -2.347}, {"member": "Sb", "note": "Its own record lists a doubt, and the adatom is only metastable on the surface. A rearranged structure has an adsorption energy of -3.77 eV in r²SCAN+rVV10.", "r²SCAN+rVV10": -2.904, "PBEsol": -2.899, "RPBE": -2.067}, {"member": "Ta", "note": "Its own record lists a doubt. In r²SCAN+rVV10, PBEsol and RPBE its slab has a lower, reconstructed top layer, from which any adsorption energy counts.", "r²SCAN+rVV10": -3.9, "PBEsol": -3.841, "RPBE": -2.996}, {"member": "W", "note": "Its own record lists a doubt.", "PBEsol": -3.786, "r²SCAN+rVV10": -3.785, "RPBE": -2.908}, {"member": "Ir", "note": "Its own record lists a doubt. In r²SCAN+rVV10, PBEsol and RPBE its slab has a lower, reconstructed top layer, from which any adsorption energy counts.", "r²SCAN+rVV10": -3.703, "PBEsol": -3.659, "RPBE": -2.773}, {"member": "Pt", "r²SCAN+rVV10": -3.516, "PBEsol": -3.47, "RPBE": -2.593}, {"member": "Au", "r²SCAN+rVV10": -3.298, "PBEsol": -3.261, "RPBE": -2.385}, {"member": "Pb", "note": "Its own record lists a doubt, and the adatom is only metastable on the surface. A rearranged structure has an adsorption energy of -3.82 eV in r²SCAN+rVV10.", "r²SCAN+rVV10": -3.039, "PBEsol": -3.005, "RPBE": -2.164}, {"member": "Bi", "note": "Its own record lists a doubt, and the adatom is only metastable on the surface. A rearranged structure has an adsorption energy of -3.87 eV in r²SCAN+rVV10.", "r²SCAN+rVV10": -2.971, "PBEsol": -2.877, "RPBE": -2.086}], "agreement": {"margin": 0.02, "all methods": {"on_each_member's_sign": {"agree": 26, "disagree": 0}, "on_each_pair's_order": {"agree": 292, "disagree": 6, "too_close_to_tell": 27}}, "PBEsol against r²SCAN+rVV10": {"on_each_member's_sign": {"agree": 26, "disagree": 0}, "on_each_pair's_order": {"agree": 300, "disagree": 2, "too_close_to_tell": 23}, "mean_difference": 0.0235, "mean_absolute_difference_as_percent_of_the_mean_size": 1.1, "mean_absolute_difference_in_changes_between_members_as_percent_of_their_mean_size": 14.7}, "RPBE against r²SCAN+rVV10": {"on_each_member's_sign": {"agree": 26, "disagree": 0}, "on_each_pair's_order": {"agree": 298, "disagree": 3, "too_close_to_tell": 24}, "mean_difference": 0.879, "mean_absolute_difference_as_percent_of_the_mean_size": 25.7, "mean_absolute_difference_in_changes_between_members_as_percent_of_their_mean_size": 14.2}}}]}